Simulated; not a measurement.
{"material": "GeI₂ on SnS", "family": "stacked monolayers of unlike semiconductors", "design": {"first": "SnS", "second": "GeI2"}, "what": "The band offsets of one monolayer on another. The barrier for an electron is the second sheet's conduction edge less the first's, and for a hole the first's valence edge less the second's. Where a sheet's two faces are of different elements, the one named last faces the other sheet. A polar sheet's free structure may be given either way up. No sheet's stability was tested. Structures are Cartesian, in Å.", "method": "The programs are VASP 6.6.1 (our patched build r9) and our DFT code, both without spin polarisation. Each free sheet is relaxed in r²SCAN+rVV10 in VASP, within its structure type, after a rough relaxation in PBEsol. Its band edges against the vacuum are from HSE06 in VASP, plus a shift by spin–orbit coupling. Its r²SCAN edges, which are given for comparison, are also VASP's, without the coupling. For SnS, the spin–orbit shift is from r²SCAN in VASP. For GeI₂, the spin–orbit shift is from r²SCAN in VASP. A slightly strained common cell gives the spacing, the binding and the dipole that joining makes, which is added to the offsets. The stack is relaxed in r²SCAN+rVV10 in VASP, with no dipole correction, and then in our DFT code, with a dipole correction, to forces of 0.03 eV/Å. Its binding and dipole are from single points in r²SCAN+rVV10 in our DFT code, with a dipole correction and without spin–orbit coupling. The common cell stands for a twisted or incommensurate stack, on which the spacing and binding depend. The sheets' mixing of states and screening of each other are left out, as are excitons, and an alloy is one ordered cell. The check against measurements used only VASP, with spin–orbit shifts from r²SCAN, so the steps in our DFT code are untested against measurement.", "check_against_measurements": {"summary": "No barrier for electrons was scored against a measurement in this family. Five between dichalcogenides of Mo, W or Pt were missed by 0.07 eV on average (Baranowski 2017, Li 2021, Catanzaro 2023, Zhao 2024, Zhang 2025). The one that was found for another sheet, from MoS₂ into BN, is converted from two measurements for holes that disagree (Xing 2020, Huberich 2026), and the calculation is 1.3 eV under their mean. The barrier for holes failed its check, mostly through doubtful measurements that it missed by up to 2.8 eV, as from WSe₂ into SnS₂ (Zribi 2019). It was 0.4 to 0.5 eV too small into BN from three dichalcogenides (Ulstrup 2019, Sushko 2020, Magorrian 2022), and 0.4 too large from MoSe₂ into PbI₂ (Xiao 2020). From WS₂ into GaS it is 0.97 eV, against 0.58 for stoichiometric GaS and 0.92 for a sulphur-poor film (Lu 2021). The least change below is a guess from those misses. No binding energy was checked.", "properties": {"barrier for electrons": {"bar": "unchecked", "least_change_taken_as_resolved": "0.6 eV"}}, "failed": {"barrier for holes": "an error in a change of 1.12 eV, against a bar of 0.35 and 1.07 for predicting no change, mostly through three doubtful measurements among nine"}}, "caution": "Some of these results are doubtful; see the notes after them.", "first": {"name": "SnS", "formula": "SnS", "structure_type": "puckered, like black phosphorus", "edges_against_the_facing_vacuum_eV": {"r2SCAN": {"valence": -4.925, "conduction": -3.03}, "HSE06": {"valence": -5.128, "conduction": -2.912}, "HSE06_with_spin_orbit_shift": {"valence": -5.123, "conduction": -2.997}}, "edges_in_this_cell's_zone": ["0.56 Å⁻¹ from Γ", "0.66 Å⁻¹ from Γ"], "gap_eV": 2.126, "least_direct_gap_eV": 2.324, "vacuum_rise_from_far_to_facing_side_eV": -0.0, "before_relaxing": {"symbols": ["Sn", "S", "Sn", "S"], "cell": [[4.026, 0.0, 0.0], [0.0, 4.4408, 0.0], [0.0, 0.0, 16.5864]], "positions": [[0.0, 0.177632, 9.5864], [2.013, 2.042768, 9.5864], [2.013, 2.398032, 7.0], [0.0, -0.177632, 7.0]]}, "relaxed": {"symbols": ["Sn", "S", "Sn", "S"], "cell": [[3.966142, 0.0, 0.0], [0.0, 4.347258, 0.0], [0.0, 0.0, 16.953471]], "positions": [[0.0, 0.215361, 9.953471], [1.983071, 1.958268, 9.53263], [1.983071, 2.38899, 7.0], [0.0, 4.131897, 7.420841]]}}, "second": {"name": "GeI2", "formula": "GeI2", "structure_type": "octahedra, like CdI₂", "edges_against_the_facing_vacuum_eV": {"r2SCAN": {"valence": -6.037, "conduction": -3.591}, "HSE06": {"valence": -6.323, "conduction": -3.517}, "HSE06_with_spin_orbit_shift": {"valence": -6.225, "conduction": -3.56}}, "edges_in_this_cell's_zone": ["0.31 Å⁻¹ from Γ", "Γ"], "gap_eV": 2.665, "least_direct_gap_eV": 3.06, "vacuum_rise_from_far_to_facing_side_eV": -0.0, "before_relaxing": {"symbols": ["I", "Ge", "I"], "cell": [[3.7037, 0.0, 0.0], [-1.85185, 3.207498, 0.0], [0.0, 0.0, 16.922763]], "positions": [[-0.0, 2.138332, 7.0], [0.0, 0.0, 8.461381], [1.85185, 1.069166, 9.922763]]}, "relaxed": {"symbols": ["I", "Ge", "I"], "cell": [[4.22701, 0.0, 0.0], [-2.113505, 3.660698, 0.0], [0.0, 0.0, 17.496438]], "positions": [[-0.0, 2.440465, 7.0], [-0.0, 0.0, 8.748219], [2.113505, 1.220233, 10.496438]]}}, "alignment": "type II, with electrons in GeI₂ and holes in SnS, 1.47 eV apart", "barriers_from_first_into_second_eV": {"electron": -0.651, "hole": 1.19}, "stack": {"principal_strains": [[0.0084, -0.0035], [0.0035, -0.0082]], "spacing_A": 3.472, "rigid_binding_meV_per_A2": 14.2, "rise_of_second_sheet_by_the_dipole_eV": -0.088, "before_relaxing": {"symbols": ["Sn", "S", "Sn", "S", "Sn", "S", "Sn", "S", "Sn", "S", "Sn", "S", "Sn", "S", "Sn", "S", "Sn", "S", "Sn", "S", "Sn", "S", "Sn", "S", "Sn", "S", "Sn", "S", "Sn", "S", "Sn", "S", "Sn", "S", "Sn", "S", "Sn", "S", "Sn", "S", "Sn", "S", "Sn", "S", "Sn", "S", "Sn", "S", "Sn", "S", "Sn", "S", "Sn", "S", "Sn", "S", "Sn", "S", "Sn", "S", "Sn", "S", "Sn", "S", "I", "Ge", "I", "I", "Ge", "I", "I", "Ge", "I", "I", "Ge", "I", "I", "Ge", "I", "I", "Ge", "I", "I", "Ge", "I", "I", "Ge", "I", "I", "Ge", "I", "I", "Ge", "I", "I", "Ge", "I", "I", "Ge", "I", "I", "Ge", "I", "I", "Ge", "I", "I", "Ge", "I", "I", "Ge", "I", "I", "Ge", "I", "I", "Ge", "I"], "cell": [[12.674378, 0.0, 0.0], [-3.980679, 21.872336, 0.0], [0.0, 0.0, 24.463909]], "positions": [[5.057966, 20.30215, 9.953471], [3.818818, 17.974437, 9.53263], [3.971254, 17.568108, 7.0], [6.444057, 16.607416, 7.420841], [6.596492, 16.201087, 9.953471], [5.357344, 13.873374, 9.53263], [5.50978, 13.467045, 7.0], [7.982583, 12.506354, 7.420841], [8.135018, 12.100024, 9.953471], [6.89587, 9.772312, 9.53263], [7.048306, 9.365982, 7.0], [9.521108, 8.405291, 7.420841], [9.673544, 7.998961, 9.953471], [8.434396, 5.671249, 9.53263], [8.586832, 5.264919, 7.0], [11.059634, 4.304228, 7.420841], [11.21207, 3.897898, 9.953471], [9.972922, 1.570186, 9.53263], [10.125358, 1.163856, 7.0], [12.59816, 0.203165, 7.420841], [1.346016, 18.935129, 9.953471], [0.106868, 16.607416, 9.53263], [0.259303, 16.201087, 7.0], [2.732106, 15.240395, 7.420841], [2.884542, 14.834066, 9.953471], [1.645394, 12.506354, 9.53263], [1.797829, 12.100024, 7.0], [4.270632, 11.139333, 7.420841], [4.423067, 10.733003, 9.953471], [3.183919, 8.405291, 9.53263], [3.336355, 7.998961, 7.0], [5.809158, 7.03827, 7.420841], [5.961593, 6.63194, 9.953471], [4.722445, 4.304228, 9.53263], [4.874881, 3.897898, 7.0], [7.347684, 2.937207, 7.420841], [7.500119, 2.530877, 9.953471], [6.260971, 0.203165, 9.53263], [2.432728, 21.669171, 7.0], [4.905531, 20.708479, 7.420841], [-2.365935, 17.568108, 9.953471], [9.069295, 15.240395, 9.53263], [9.221731, 14.834066, 7.0], [-0.979845, 13.873374, 7.420841], [-0.827409, 13.467045, 9.953471], [10.607821, 11.139333, 9.53263], [-1.914122, 10.733003, 7.0], [0.558681, 9.772312, 7.420841], [0.711117, 9.365982, 9.953471], [-0.528031, 7.03827, 9.53263], [-0.375596, 6.63194, 7.0], [2.097207, 5.671249, 7.420841], [2.249643, 5.264919, 9.953471], [1.010495, 2.937207, 9.53263], [1.16293, 2.530877, 7.0], [3.635733, 1.570186, 7.420841], [3.788169, 1.163856, 9.953471], [-1.431658, 20.708479, 9.53263], [-1.279223, 20.30215, 7.0], [1.19358, 19.341458, 7.420841], [-3.904461, 21.669171, 9.953471], [7.530769, 19.341458, 9.53263], [7.683205, 18.935129, 7.0], [-2.518371, 17.974437, 7.420841], [6.823494, 15.966687, 17.463909], [6.850617, 18.396947, 15.71569], [4.724659, 17.181816, 13.967471], [8.895204, 12.321298, 17.463909], [8.922328, 14.751557, 15.71569], [6.79637, 13.536427, 13.967471], [2.598701, 15.966687, 17.463909], [2.625825, 18.396947, 15.71569], [0.499866, 17.181816, 13.967471], [4.670412, 12.321298, 17.463909], [4.697535, 14.751557, 15.71569], [2.571577, 13.536427, 13.967471], [6.742122, 8.675909, 17.463909], [6.769246, 11.106168, 15.71569], [4.643288, 9.891038, 13.967471], [8.813833, 5.030519, 17.463909], [8.840957, 7.460779, 15.71569], [6.714998, 6.245649, 13.967471], [10.885544, 1.38513, 17.463909], [10.912667, 3.815389, 15.71569], [8.786709, 2.600259, 13.967471], [-1.626092, 15.966687, 17.463909], [-1.598968, 18.396947, 15.71569], [8.949452, 17.181816, 13.967471], [0.445619, 12.321298, 17.463909], [0.472743, 14.751557, 15.71569], [-1.653216, 13.536427, 13.967471], [2.51733, 8.675909, 17.463909], [2.544453, 11.106168, 15.71569], [0.418495, 9.891038, 13.967471], [4.58904, 5.030519, 17.463909], [4.616164, 7.460779, 15.71569], [2.490206, 6.245649, 13.967471], [6.660751, 1.38513, 17.463909], [6.687875, 3.815389, 15.71569], [4.561916, 2.600259, 13.967471], [4.751783, 19.612077, 17.463909], [8.759585, 0.17, 15.71569], [2.652948, 20.827206, 13.967471], [10.966915, 8.675909, 17.463909], [-1.680339, 11.106168, 15.71569], [8.86808, 9.891038, 13.967471], [0.364248, 5.030519, 17.463909], [0.391371, 7.460779, 15.71569], [10.939791, 6.245649, 13.967471], [2.435958, 1.38513, 17.463909], [2.463082, 3.815389, 15.71569], [0.337124, 2.600259, 13.967471], [0.52699, 19.612077, 17.463909], [4.534793, 0.17, 15.71569], [-1.571844, 20.827206, 13.967471], [8.976575, 19.612077, 17.463909], [0.31, 0.17, 15.71569], [6.877741, 20.827206, 13.967471]]}, "relaxed": {"symbols": ["Sn", "S", "Sn", "S", "Sn", "S", "Sn", "S", "Sn", "S", "Sn", "S", "Sn", "S", "Sn", "S", "Sn", "S", "Sn", "S", "Sn", "S", "Sn", "S", "Sn", "S", "Sn", "S", "Sn", "S", "Sn", "S", "Sn", "S", "Sn", "S", "Sn", "S", "Sn", "S", "Sn", "S", "Sn", "S", "Sn", "S", "Sn", "S", "Sn", "S", "Sn", "S", "Sn", "S", "Sn", "S", "Sn", "S", "Sn", "S", "Sn", "S", "Sn", "S", "I", "Ge", "I", "I", "Ge", "I", "I", "Ge", "I", "I", "Ge", "I", "I", "Ge", "I", "I", "Ge", "I", "I", "Ge", "I", "I", "Ge", "I", "I", "Ge", "I", "I", "Ge", "I", "I", "Ge", "I", "I", "Ge", "I", "I", "Ge", "I", "I", "Ge", "I", "I", "Ge", "I", "I", "Ge", "I", "I", "Ge", "I", "I", "Ge", "I"], "cell": [[12.674378, 0.0, 0.0], [-3.980679, 21.872336, 0.0], [0.0, 0.0, 24.024844]], "positions": [[5.04323, 20.298844, 9.993236], [3.793508, 17.972165, 9.586031], [3.99674, 17.561487, 7.052702], [6.442922, 16.607382, 7.492569], [6.636455, 16.194397, 10.026292], [5.355687, 13.878307, 9.638685], [5.544106, 13.466595, 7.099141], [7.990526, 12.503935, 7.523438], [8.179196, 12.077543, 10.054279], [6.88848, 9.770005, 9.674072], [7.062908, 9.37327, 7.127699], [9.51203, 8.401104, 7.529536], [9.679391, 7.96019, 10.05789], [8.398621, 5.657342, 9.668244], [8.571641, 5.276459, 7.119793], [11.02367, 4.299021, 7.500902], [11.197569, 3.86604, 10.03035], [9.929414, 1.557914, 9.640051], [10.099394, 1.175221, 7.092835], [12.555874, 0.196731, 7.445975], [1.336701, 18.944275, 9.948057], [0.118671, 16.606771, 9.515784], [0.28925, 16.184654, 6.989012], [2.74636, 15.238636, 7.422605], [2.896016, 14.865756, 9.969175], [1.671636, 12.511225, 9.575859], [1.826976, 12.09345, 7.039765], [4.288961, 11.137755, 7.433659], [4.411296, 10.758831, 9.977172], [3.185776, 8.399481, 9.610474], [3.337812, 7.996261, 7.068889], [5.804941, 7.041675, 7.438082], [5.905532, 6.637186, 9.975162], [4.686062, 4.285332, 9.593662], [4.857133, 3.895814, 7.053223], [7.319777, 2.945186, 7.445392], [7.437407, 2.524579, 9.978418], [6.213142, 0.186358, 9.56862], [2.428807, 21.664633, 7.033035], [4.88119, 20.714924, 7.459422], [-2.312259, 17.600062, 9.941655], [9.099051, 15.253359, 9.638974], [9.224112, 14.828627, 7.094708], [-0.977611, 13.865926, 7.387075], [-0.774521, 13.500389, 9.925658], [10.641589, 11.147664, 9.650458], [-1.922533, 10.721732, 7.105402], [0.555337, 9.770142, 7.393244], [0.717506, 9.367138, 9.927223], [-0.530304, 7.026267, 9.61913], [-0.40531, 6.614138, 7.078991], [2.071383, 5.673283, 7.415247], [2.209393, 5.231026, 9.942914], [0.977903, 2.910427, 9.548309], [1.131347, 2.509578, 7.01623], [3.600519, 1.574684, 7.412983], [3.74661, 1.137825, 9.944624], [-1.453347, 20.69127, 9.498796], [-1.280707, 20.281087, 6.973261], [1.179386, 19.343228, 7.406523], [-3.890766, 21.670262, 9.979272], [7.519161, 19.342961, 9.625826], [7.672622, 18.937781, 7.08188], [-2.536987, 17.966635, 7.404556], [6.745587, 16.018417, 16.933487], [6.819415, 18.379332, 15.109565], [4.687046, 17.159186, 13.355287], [8.853116, 12.371807, 17.061377], [8.866914, 14.740832, 15.216615], [6.75558, 13.527989, 13.470782], [2.52774, 16.023053, 16.898423], [2.617441, 18.393705, 15.06331], [0.487208, 17.107934, 13.339855], [4.654913, 12.388281, 17.025311], [4.687628, 14.735902, 15.187589], [2.562145, 13.442163, 13.470297], [6.798644, 8.710784, 17.080338], [6.7958, 11.083273, 15.320332], [4.669827, 9.846146, 13.579467], [8.87936, 5.007034, 17.007309], [8.895509, 7.440893, 15.320795], [6.794875, 6.277977, 13.563024], [10.906336, 1.334763, 16.881391], [10.961336, 3.810876, 15.190606], [8.880554, 2.661973, 13.440112], [-1.64552, 16.008461, 16.903969], [-1.611199, 18.410473, 15.084248], [8.891199, 17.11546, 13.393514], [0.445023, 12.375067, 17.035767], [0.449048, 14.775581, 15.206306], [-1.736346, 13.482036, 13.522886], [2.542407, 8.667398, 17.092094], [2.530672, 11.136765, 15.326785], [0.397908, 9.928174, 13.608597], [4.619925, 4.950874, 17.012795], [4.624614, 7.485067, 15.33168], [2.565205, 6.356347, 13.549609], [6.655778, 1.312057, 16.888743], [6.713686, 3.824167, 15.221793], [4.660858, 2.697083, 13.40533], [4.698775, 19.606645, 16.84649], [8.770213, 0.163284, 15.114511], [2.682684, 20.850819, 13.317935], [11.002989, 8.670708, 17.097209], [-1.706566, 11.114026, 15.338784], [8.876415, 9.91967, 13.548143], [0.43483, 4.991478, 17.001761], [0.420249, 7.478144, 15.34892], [10.994369, 6.299473, 13.508629], [2.452698, 1.358444, 16.865458], [2.513397, 3.83328, 15.224091], [0.393375, 2.643299, 13.388028], [0.469638, 19.62701, 16.817304], [4.563176, 0.18146, 15.080543], [-1.551936, 20.818154, 13.303976], [8.960281, 19.59608, 16.83065], [0.327545, 0.176958, 15.075198], [6.906147, 20.830817, 13.355542]]}}, "notes_on_the_results": {"warnings": ["In this cell GeI₂ ripples by 0.3 Å from crest to trough, in r²SCAN+rVV10. The spacing is between the faces' mean heights, and the binding is against the sheets held in that shape."]}, "run_times": ["relaxation in r²SCAN+rVV10, in our DFT code (118 atoms): 98 s on 16 vCPUs (AMD EPYC).", "single point in r²SCAN+rVV10, in our DFT code, 3 runs (54 to 118 atoms): 21 to 59 s each on 16 vCPUs (AMD EPYC, Intel Xeon)."]}